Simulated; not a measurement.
{"formula": "Li2SiO3", "space_group": "Cmc2_1", "property": "the gap's shift by zero-point motion and by warming, and its slope", "method": {"name": "the gap with temperature, starting from the crystal as relaxed in r²SCAN", "program": "VASP 6.6.1; our DFT code; the learned potential PET-OMAD; the learned potential PET-MAD", "settings": {"functional": "r2SCAN"}, "run_in": "r²SCAN", "by_quantity": ["band gap: r²SCAN's gap plus its shift to 300 K, by r²SCAN's harmonic phonons, and in part a learned potential's expansion of a structure that it relaxed and DFT didn't", "slope of the gap with temperature, zero-point shift of the gap: r²SCAN's harmonic phonons, and in part a learned potential's expansion of a structure that it relaxed and DFT didn't"], "in_general": "Second-order perturbation theory (Allen, Heine and Cardona, non-adiabatic) shifts the ground state's band edges by PBEsol's or r²SCAN's harmonic phonons, corrected for long polar waves. Thermal expansion comes from a learned potential, which relaxes the crystal itself, and its effect from the ground state's method. Anharmonicity, spin–orbit coupling and excitons are omitted. PBE's zero-point shifts mostly lie within 25% of measured ones (Miglio and others, 2020), and slopes are usually too gentle. A run that names no functional takes r²SCAN where the tool allows that for the crystal, and otherwise PBEsol. In our tests on 15 crystals, r²SCAN's zero-point shifts were 40% over measured ones at the median. PBEsol's shifts are ABINIT's or Quantum ESPRESSO 7.5's, with our own pseudopotentials. r²SCAN's are VASP's, from displaced supercells. Our scripts join the sums and work out α, the expansion, supercells' force constants and, outside ABINIT, the longest waves."}, "caution": "Some of these results are doubtful; see the notes after them.", "structure": {"cell": {"a": 9.354, "b": 5.364, "c": 4.665}, "sites": [["Li", "8b", 0.1741, 0.1562, 0], ["Si", "4a", 0, 0.3282, 0.4959], ["O", "4a", 0, 0.3844, 0.8503], ["O", "8b", 0.1452, 0.1902, 0.4127]], "relaxed_in": "r²SCAN", "starting_structure": "a measured one from the Crystallography Open Database"}, "values": {"zero-point_shift_of_the_gap_with_r²SCAN's_phonons_in_meV": -809, "shift_of_the_gap_at_300_K_from_the_static_crystal's_with_r²SCAN's_phonons_in_meV": -962, "change_of_the_gap_with_temperature_near_300_K_with_r²SCAN's_phonons_in_meV/K": -1.005, "change_of_the_gap_with_temperature_near_300_K_at_a_fixed_lattice_with_r²SCAN's_phonons_in_meV/K": -0.776, "zero-point_shift_of_the_gap_at_a_fixed_lattice_with_r²SCAN's_phonons_in_meV": -720, "shift_of_the_gap_at_300_K_at_a_fixed_lattice_with_r²SCAN's_phonons_in_meV": -837, "band_gap_at_300_K_with_r²SCAN's_phonons_in_eV": 5.1, "Fröhlich_coupling_α_of_the_more_strongly_coupled_carrier_with_r²SCAN's_phonons": 4.5}, "notes_on_the_results": {"notes": ["The gap with temperature, by the non-adiabatic theory of Allen, Heine and Cardona in VASP, with r²SCAN's electrons and harmonic phonons in the ground state's own cell. Between the ground state's band edges this calculation has a gap of 6.05 eV.", "At a fixed lattice, zero-point motion moves the valence edge (at the zone-boundary point k = (0, 0, 0.5)) by +434 meV and the conduction edge (at Γ) by −286, and so the gap by −720. At 300 K these are +497, −339 and −837 meV.", "For comparison, the long-range field of polar phonons alone would bind a hole by 419 meV (α = 4.5, with ⟨√m⟩² = 2.8 electron masses), and an electron by 188 meV (α = 2, with ⟨√m⟩² = 0.56 electron masses). That is Fröhlich's αħω, with ε∞ = 2.6, ε₀ = 5.9 and a mean polar phonon of 93 meV. The Born charges and ε∞ are by perturbation theory in our DFT code, with r²SCAN.", "The phonons' mean energy is 61 meV. The atoms' root mean square displacements along one axis at 0 and 300 K are, in pm: Li 8.0 and 10.5; O 5.6 and 8.3; Si 4.1 and 6.5.", "The thermal expansion is by the quasi-harmonic approximation to first order, in the learned potential PET-OMAD, on a structure that the potential relaxed and DFT didn't. Put on the ground state's own cell, it changes the volume by +1.71% at 0 K and +2.40% at 300 K, by which temperature it has changed a by +1.01%, b by +0.93% and c by +0.44%. In r²SCAN that moves the gap by −90 and −125 meV, with a slope of −0.229 meV/K near 300 K. A second learned potential, PET-MAD, gives its own expansion, likewise of a structure that it relaxed, by which the gap in r²SCAN moves by −98 and −136 meV, with a slope of −0.246 meV/K. Such potentials' expansions are typically 10 to 20% off measurement, and they often err on which axis expands more.", "In all, the gap lies −809 meV from the static crystal's at 0 K, and −962 meV at 300 K. Near 300 K it changes by −1.005 meV/K: −0.776 by vibrations and −0.229 by expansion. With r²SCAN's static gap of 6.07 eV, that leaves 5.10 eV at 300 K.", "The phonons were calculated in one supercell, of 96 atoms and with one wave vector for its electrons, and interpolated to a mesh of 14×14×16, with a correction for longer polar waves. Halving that mesh moves the shifts at 0 and 300 K by 13 and 0 meV, and the slope by 0.05 meV/K. The sum's broadening, of 20 meV, makes the polar phonons' part of the slope a tenth or two too steep. The interpolation has the atoms' dipoles but not their quadrupoles, which overstates the piezoelectric coupling to sound, and can steepen the gap's fall by a few hundredths of a meV/K."], "on_the_method": {"caveats": ["A second learned potential, PET-MAD, gives its own expansion, likewise of a structure that it relaxed, by which the gap in r²SCAN moves by −98 and −136 meV, with a slope of −0.246 meV/K. Such potentials' expansions are typically 10 to 20% off measurement, and they often err on which axis expands more."]}}, "run_times": {"this_calculation": ["Our DFT code, r²SCAN single point, 8 runs (12 atoms): from 5 s (96 k-points) to 23 s (336 k-points) on 4 vCPUs (Intel Xeon), summing to 2.2 min.", "Our DFT code, r²SCAN DFPT permittivity and Born charges with their ground state (12 atoms, 96 k-points): 41 s on 16 vCPUs (Intel Xeon).", "The learned potential PET-OMAD, relaxation, and quasi-harmonic phonons in supercells (12-atom unit cell): 2.0 min on 4 vCPUs (AMD EPYC).", "Our DFT code, r²SCAN single point with band energies, 8 runs (12 atoms, 96 k-points): from 8 s (bands at 7 k-points) to 19 s (bands at 52 k-points) on 4 vCPUs (Intel Xeon), summing to 1.9 min.", "The learned potential PET-MAD, relaxation, and quasi-harmonic phonons in supercells (12-atom unit cell): 2.8 min on 4 vCPUs (AMD EPYC)."]}}